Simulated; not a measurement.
{"formula": "Nb4CuSi", "space_group": "P4/mcc", "property": "dilute substitutional solute", "of": {"solute": "As"}, "method": {"name": "r²SCAN supercell, relaxed in a fixed cell and corrected for its strain", "program": "dft", "known_error": "In pure non-magnetic metals, plain r²SCAN missed 22 measured heats of solution by 0.13 eV on average and up to 0.5, 32 changes of volume by 0.6 Å³ and up to 3.8, with transition metals' the worst, and 18 bindings with a vacancy by 0.07 eV and up to 0.2, and all three heats at saturation were 0.3 to 0.7 eV too high; no compound was checked."}, "notes": ["One atom of As took the place of one of Cu or Si or Nb in a supercell of 48 atoms that repeats every 10.1 Å, and the atoms were relaxed in the fixed cell. Each of three unlike sites was calculated."], "structure": {"cell": {"a": 6.21, "c": 5.029}, "sites": [["Nb", "8m", 0.1591, 0.3417, 0], ["Cu", "2a", 0, 0, 0.25], ["Si", "2c", 0.5, 0.5, 0.25]], "relaxed_in": "r²SCAN", "starting_structure": "a calculated one from the Materials Project"}, "values": {"replaces": "Cu", "heat_of_solution_from_its_element_eV": -2.69, "chemical_potential_of_the_replaced_atom_for_that_heat_from_its_element_eV": -0.03, "heat_of_solution_at_saturation_eV": -0.66, "change_of_volume_Å3_per_solute_atom": 2.6}, "ground_state": {"method": "r²SCAN", "program": "dft", "energy_above_hull_meV_per_atom": 52, "magnetic_order": "none"}, "notes_on_the_results": {"notes": ["Its heat of solution on Cu is −2.69 eV, counted from black As (space group Cmce, not its usual form), so dissolving it gives off heat. By these energies the host lies above a mixture of other phases, and so can't grow in equilibrium. The conditions that those would set stand in for its growth, with a chemical potential, counted from the element at 0 K, of −0.03 eV for Cu. The heat would be −1.73 eV on Si and 0.75 eV on Nb. At saturation the heat on Cu is −0.66 eV, with chemical potentials, counted from the elements at 0 K, of −2.03 eV for As and −0.03 eV for Cu, in equilibrium with elemental Nb, solid NbCu₂ (structure by analogy) and solid Nb₃As from the Materials Project. That heat depends on how stable solid NbCu₂ really is, for which only a predicted structure was used. With little or no cost even then, it may dissolve far beyond the dilute limit, or form a compound that isn't listed. The host lies 52 meV per atom above its competing phases of other formulas, and is taken as level with them for the chemical potentials, which is a convention: setting them by the host and some of those phases could move a heat by many times that much.", "With the As on Cu, relaxing moves the nearest atoms: 2 Cu by 0.02 Å outwards; 8 Nb by 0.03 Å outwards. The As stays on the site, and as nearest neighbours has 2 Cu at 2.54 Å and 8 Nb at 2.68 Å. By the cell's stress and the host's bulk modulus, each atom of As would swell the crystal by 2.6 Å³, or 16% of a mean atom's volume. This state has no moments, and no run started with one on the solute.", "On Si the As would change the volume by +2.1 Å³, and has 2 Si at 2.58 Å and 8 Nb at 2.67 Å. On Nb it would change the volume by +0.2 Å³, ends 0.51 Å off the site, and has 2 Cu at 2.38 Å and 1 Nb at 2.68 Å.", "No site between the atoms was calculated. Each cell was relaxed again after the As had been pushed 0.3 Å off its place, so that no symmetry could hold it. That gained no more than 0.02 eV. A lower form may still have been missed. Zero-point motion and the entropy of vibrations are left out."]}, "run_times": {"this_property": ["Choice of a supercell: 2 s on 16 vCPUs (AMD EPYC).", "r²SCAN single point, 3 runs (12 atoms, 768 k-points): 13 to 15 s each on 4 vCPUs (AMD EPYC), summing to 41 s.", "r²SCAN single point, 6 runs (48 atoms): from 21 s to 85 s (both of those: 3×3×3 k-mesh, spin-polarised) on 16 vCPUs, summing to 5.7 min.", "r²SCAN relaxation in a fixed cell, 9 runs (48 atoms, 3×3×3 k-mesh): from 17 s (4 steps) to 86 s (6 steps) on 16 vCPUs, summing to 6.1 min.", "Together these used 3.2 vCPU-hours.", "Its runs, timed or not, include those on the perfect crystal, but not any shared ones behind its elements' energies and its competing phases."]}}